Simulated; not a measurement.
{"formula": "GeSi", "space_group": "F-43m", "property": "point defect", "of": {"defect": "Gd on Si's site"}, "method": {"name": "HSE06 supercell at one k-point, with the atoms relaxed from where r²SCAN left them after a search in PBEsol, and corrected for its size, with r²SCAN's changes of energy in a larger supercell of 256 atoms, with the 4f electrons of Gd held in the core, as many as Gd³⁺ has", "program": "VASP 6.6.1, with our DFT code for the band gap and the permittivities, our DFT code for the step to the valence-band top, and pydefect 0.10.1 for the correction", "known_error": "This sort of defect wasn't checked systematically, but donors' levels deeper than 0.1 eV were 0.3 eV from measured ones on average, and anion vacancies' 0.5 eV; any level at which the 4f shell of Gd gains or loses an electron is missing, and so is any charge that needs one; those tests had no larger supercell and no relaxation in the hybrid. This method failed a later check on impurities of many sorts, though it would have passed without the cases in Ge. It missed 11 of 52 measured levels, and we allowed at most a fifth. With each missed one put at a band edge, it was off by 17% of the gap on average, and a guess of mid-gap by 24%. That leaves out 54 more, which it hadn't settled or hadn't been run for. Of the 33 in hosts other than Ge it missed 2, and was off by 9%, against that guess's 24%. Any check of this hybrid's levels against measurement, here or in the notes, used r²SCAN's step from the supercell's highest filled level to the valence-band top. None was repeated with the hybrid's own step, which is used here. That step is calculated in our DFT code, and is taken to be the same in VASP. None of our checks against measurement used the larger supercell that is used here, or its k-point."}, "notes": ["Charges from +1 to −1 were calculated, in a supercell of 54 atoms whose images lie 11.8 Å apart. There, at one mean-value k-point, away from Γ, VASP relaxed nine defect structures with PBEsol, and then, with r²SCAN, the best at each charge that the defect held. A relaxation stops, often at its first step in the second functional, once it is predicted to gain under 4 meV more in the first or 8 meV in the second, and that gain is counted. One that runs out of steps may have up to 50 meV left. The size correction (after Kumagai and Oba) uses a static permittivity of 13.0.", "The 4f electrons of Gd are held in the core, so any band edge, level or trapping that they would bring is left out."], "caution": "Some of these results are doubtful; see the notes after them.", "values": {"host_band_gap_eV": 1.1, "stable_charges": [1, 0, -1], "transition_levels": [{"charges": "+1/0", "above_valence_band_eV": 0.33, "below_conduction_band_eV": 0.77}, {"charges": "0/-1", "above_valence_band_eV": 0.4, "below_conduction_band_eV": 0.69}]}, "structure": {"cell": {"a": 5.545}, "sites": [["Ge", "4a", 0, 0, 0], ["Si", "4c", 0.25, 0.25, 0.25]], "relaxed_in": "r²SCAN", "starting_structure": "a calculated one from the Materials Project"}, "ground_state": {"method": "r²SCAN", "program": "our DFT code", "energy_above_hull_meV_per_atom": 13, "magnetic_order": "none"}, "notes_on_the_results": {"notes": ["VASP then relaxed the perfect cell and three of the defect's structures in HSE06, on the same lattice. The perfect cell's atoms hardly moved. The valence-band top is the perfect cell's highest level, moved by HSE06's own step from its k-point to the true top, and the gap of 1.1 eV is HSE06's by our DFT code. The step from the perfect cell's highest filled level to the valence-band top is 0.26 eV, by two HSE06 runs in our DFT code on r²SCAN's structures: the perfect supercell at its one k-point, and the crystal's own cell on a k-mesh. Having only one k-point shifts that level, usually downwards through the exact exchange, and counting the step from it cancels that error.", "With r²SCAN, VASP also relaxed the states that come within 1 eV of being stable in a larger supercell, of 256 atoms whose images lie 19.2 Å apart, and corrected them likewise. That changed their energies by +0.91 eV at +1, +0.53 eV at 0 and +0.30 eV at −1. That cell is body-centred cubic, and its one k-point, the zone's corner P, at (¼, ¼, ¼), keeps the whole symmetry of a tetrahedral site. The first cell's k-point doesn't, and so it splits degenerate levels, and can lower a defect's energy and distort it falsely. So a distortion that is described here may be partly or wholly false. HSE06 wasn't run in that cell, and its energies at those charges are given the same changes. A still larger cell might move a level by up to as much again, either way.", "The structure changes from the first supercell to the larger, by about 0.3 Å at a charge of 0. So that change of energy includes a change of form, which the hybrid may not share, and the levels beside such a charge are less sure.", "As the Fermi level rises through the gap, the defect's charge goes from +1 to 0, then −1. (+1/0) lies 0.33 eV above the valence-band top and 0.77 eV below the conduction-band bottom. (0/−1) lies 0.40 eV above the valence-band top and 0.69 eV below the conduction-band bottom.", "At a charge of −1, it has 4 Ge at 2.74 to 2.89 Å and 2 Si at 3.13 Å, where Si had 4 Ge at 2.40 Å, and lies 1.1 Å off the site, and one Ge atom has moved 1.5 Å away from the defect's site, and two Ge have formed a bond of 2.85 Å. At a charge of 0, with one unpaired electron and 54% of the atoms' spin on two Ge and one Gd, it has 4 Ge at 2.70 to 2.87 Å and 2 Si at 3.22 Å, where Si had 4 Ge at 2.40 Å, and lies 1.1 Å off the site, and one Ge atom has moved 1.2 Å away from the defect's site, and two Ge have formed a bond of 2.88 Å. At a charge of +1, it has 4 Ge at 2.70 to 2.89 Å, where Si had 4 Ge at 2.40 Å, and lies 1.1 Å off the site, and 2 Ge atoms have moved 0.7 Å away from the defect's site.", "The defect's own relaxation in HSE06 gained 0.01 eV at +1, 0.01 eV at 0 and 0.01 eV at −1.", "No figures are given for its capture of an electron at a charge of 0, since the atoms' relaxation between the two charges was calculated only in the first supercell, whose k-point can distort them falsely.", "This Gd has no valence electron left to give once the defect's charge is −1, so at +1 the further holes are on the host's atoms. At a charge of +1 and 0 the larger supercell changed the energy by far more than is usual, which may come from the first cell's k-point or from a change of structure, so the energies and levels there are less sure. Only the nearest neighbours are listed, so longer bonds may be left out.", "The charge 0 is stable by only 0.04 eV, which is within this method's error, so it may not be stable at all.", "Another form of this crystal is 5 meV per atom lower, so this one may be unstable to a distortion that this supercell can't hold.", "The remaining notes are on the crystal's structure and ground state.", "At its size, the gap in r²SCAN is typically 20 to 40% too narrow, by our tests, and can be under half the real one."]}, "run_times": {"this_property": ["Our DFT code, r²SCAN single point (2 atoms, 6×6×6 k-mesh): 2 s on 4 vCPUs (AMD EPYC 9R05).", "Our DFT code, HSE06 single point with band energies (2 atoms, 7×7×7 k-mesh, bands at 3 k-points): 6 s on 16 vCPUs (AMD EPYC).", "Our DFT code, r²SCAN single point with band energies (2 atoms, 432 k-points, bands at 4 k-points): 3 s on 4 vCPUs (Intel Xeon 6975P-C).", "Our DFT code, r²SCAN DFPT Γ-point phonons, permittivity and Born charges with their ground state (2 atoms, 7×7×7 k-mesh, 10×10×10 k-mesh for the density and further k-points of its own for the field's response): 12 s on 4 vCPUs (Intel Xeon 6975P-C).", "pydefect, finite-size charge corrections, 14 runs: 2 to 5 s each on 4 vCPUs, summing to 39 s.", "Our DFT code, HSE06 single point of the perfect supercell for the step to the valence-band top (54 atoms, 1 k-point): 18 s on 16 vCPUs (Intel Xeon).", "Our DFT code, HSE06 single point with band edges for the step to the valence-band top (2 atoms, 576 k-points): 9 s on 16 vCPUs (Intel Xeon).", "Its runs, timed or not, include those on the perfect crystal, and the semilocal search for the defect's structures."]}}